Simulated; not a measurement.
{"material": "amorphous Ge₁₃Se₈₇", "nominal_atomic_percent": {"Ge": 13.0, "Se": 87.0}, "how_its_cells_were_made": "A learned potential (a NEP) cooled 6 melts of about 100 atoms (starting temperature 1200 K) at 0.7 K/ps, under 0.3 GPa, and another, PET-MAD, annealed them. VASP, in r²SCAN+rVV10 without spin, then relaxed each glass's atoms and volume at 0 K. The melts were cooled under a load, which was chosen to bring six trial glasses near their measured densities. So fast a quench leaves more disorder than a real glass has, and the composition may really crystallise or unmix.", "cell": "Number 4 of 6. One cell's values scatter about the glass's.", "atoms_in_the_cell": {"Ge": 13, "Se": 87}, "structure": {"method": "A learned potential's quench, last relaxed in r²SCAN+rVV10 by our DFT code.", "cubic_cell_side_angstrom": 14.501, "positions_angstrom": {"Ge": [[11.69, 3.44, 2.67], [3.84, 9.69, 6.66], [7.46, 12.74, 7.86], [4.99, 11.33, 13.9], [10.51, 9.23, 8.38], [11.5, 4.1, 13.88], [4.17, 13.21, 7.7], [14.39, 11.23, 11.76], [10.27, 0.12, 11.76], [2.18, 13.59, 12.95], [5.3, 9.16, 3.94], [11.42, 12.31, 13.35], [5.9, 8.42, 13.69]], "Se": [[14.13, 6.2, 8.67], [7.27, 7.02, 0.55], [0.16, 7.58, 12.13], [8.65, 11.86, 4.75], [12.14, 1.75, 4.32], [13.72, 3.27, 14.09], [13.45, 9.54, 6.33], [8.41, 8.42, 2.13], [5.86, 12.95, 6.12], [2.58, 0.56, 0.28], [8.7, 13.71, 1.53], [0.42, 12.75, 9.99], [3.88, 9.34, 0.05], [8.29, 4.7, 2.94], [3.41, 2.96, 2.57], [10.5, 13.93, 9.48], [12.73, 10.13, 8.5], [11.63, 10.37, 5.13], [0.19, 2.54, 8.1], [4.85, 7.1, 2.85], [3.44, 10.6, 4.48], [6.62, 2.11, 0.99], [5.97, 8.73, 6.18], [5.32, 6.65, 12.18], [11.61, 1.45, 9.01], [12.16, 10.46, 12.02], [10.03, 7.26, 12.93], [7.37, 6.26, 11.07], [14.38, 1.1, 3.97], [3.19, 7.29, 9.18], [6.77, 6.79, 8.82], [4.82, 0.27, 9.36], [3.13, 0.73, 4.99], [2.16, 13.87, 6.57], [4.77, 5.64, 8.54], [2.34, 4.9, 11.98], [0.58, 12.08, 13.85], [2.9, 2.7, 12.32], [6.75, 2.62, 5.61], [5.36, 12.77, 1.28], [7.17, 10.69, 9.09], [10.51, 5.25, 3.71], [3.46, 6.12, 4.53], [13.64, 7.11, 3.57], [2.59, 2.48, 8.25], [0.2, 10.27, 2.49], [11.02, 13.75, 1.91], [12.4, 14.41, 12.8], [4.11, 12.53, 12.06], [0.78, 7.18, 14.34], [14.01, 4.07, 9.7], [6.93, 10.17, 2.47], [11.58, 7.07, 11.05], [13.69, 4.39, 1.67], [10.1, 3.65, 6.55], [14.39, 13.76, 2.54], [9.05, 2.14, 12.12], [1.29, 9.39, 11.16], [6.99, 4.88, 4.83], [10.28, 6.92, 9.13], [7.23, 0.1, 9.33], [10.29, 2.72, 0.9], [12.53, 6.0, 6.98], [5.34, 2.67, 12.02], [1.18, 0.2, 11.09], [8.98, 1.94, 5.39], [14.1, 11.94, 4.12], [11.6, 11.63, 1.11], [5.92, 0.97, 13.42], [9.14, 12.85, 12.85], [3.75, 11.04, 8.63], [11.55, 6.45, 14.48], [13.87, 5.38, 5.12], [2.2, 8.01, 7.18], [3.26, 2.96, 6.13], [2.17, 4.88, 3.02], [9.54, 12.82, 6.72], [2.84, 6.04, 14.02], [3.1, 13.25, 1.73], [5.2, 3.87, 1.18], [7.79, 13.82, 3.7], [9.34, 10.62, 9.97], [1.13, 8.53, 3.7], [6.98, 10.38, 12.99], [10.61, 3.87, 11.71], [9.91, 8.95, 6.09], [9.83, 2.98, 8.75]]}}, "density": {"method": "The volume that VASP's r²SCAN+rVV10 gave after the learned potential's quench.", "known_error": "It was about 4% under the measured density in 32 chalcogenide glasses and films.", "g_per_cm3": 4.26}, "thermal_conductivity": {"method": "Calculated by the harmonic theory of Allen and Feldman, in r²SCAN+rVV10 without spin, by our plane-wave PAW DFT code. That relaxed the cell's atoms again at its volume, to 0.003 eV/Å, and found its force constants by perturbation theory, at 300 eV and Γ. They were interpolated to 4×4×4 wavevectors, with the long-ranged forces of the Born charges. A mode's diffusivity sums its couplings to the others by the heat flux, and we gave that sum's delta function a Gaussian's standard deviation of 0.36 meV, which is four spacings of the lower half of the modes. The modes have Bose–Einstein statistics, and the structure is frozen at every temperature. Anharmonicity, the long free paths of sound waves, any electrons' heat and a film's interfaces are left out.", "known_error": "It usually reads low, and it failed its check on changes. For about 35 chalcogenide glasses and films at room temperature, it gave a median of about 0.75 of the measured value, and 0.6 to 1.15 for eight in ten. Most bulk selenides read about 0.7, as did Ge₂Sb₂Te₅, the best-measured film, while one laboratory's films and two Te-rich glasses mostly read high. It followed the changes among bulk Ge–Ga–Se glasses, but among like tellurides it did worse than assuming none. Other temperatures are unchecked, and many such glasses soften or crystallise below 600 K.", "at_300_k_w_per_m_k": 0.125, "along_x_y_and_z_at_300_k_w_per_m_k": [0.119, 0.127, 0.129], "by_temperature_w_per_m_k": {"100 K": 0.115, "150 K": 0.121, "200 K": 0.123, "250 K": 0.125, "300 K": 0.125, "400 K": 0.126, "500 K": 0.126, "600 K": 0.126}}, "dielectric_response": {"method": "Perturbation theory in r²SCAN+rVV10 by our DFT code, on one shifted k-point, with the ions' part from the harmonic modes at Γ. One soft mode can dominate that part in a cell.", "known_error": "These weren't checked against measurements, and defect levels in a quenched cell's gap can inflate them. In 99 chalcogenide cells the electronic constant was a median 6% above that of a method in VASP, and the static one 9%.", "electronic_dielectric_constant": 6.9, "static_dielectric_constant": 8.39, "mean_born_charges_e": {"Ge": 2.31, "Se": -0.35}}, "run_times": ["r²SCAN+rVV10 relaxation, perturbation theory with a field and Allen–Feldman sums in our DFT code (100 atoms): 1,104 s on 16 vCPUs (AMD EPYC)."]}